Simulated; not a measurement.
{"formula": "BiFeO3", "space_group": "Pnma", "property": "electric field gradients and quadrupole couplings", "method": {"name": "r²SCAN+U (U = 2.5 eV on Fe)", "program": "dft", "known_error": "In our tests on 74 crystals, none a known magnet or with a U, 83 quadrupole couplings lay typically 10% from the measured ones, but small ones can be far off, and in four salts with nearly degenerate d orbitals Fe's Mössbauer splittings were mostly 1.6 to 3 times too large."}, "notes": ["The gradients are for atoms at rest. Vzz is the tensor's principal value of largest size. A coupling is the size of eQVzz/h, for the isotope's tabulated quadrupole moment Q (Stone, IAEA, INDC(NDS)-0833, 2021, and for Bi arXiv:2503.19488). A site's number counts its element's sites in the structure's order. The gradients are calculated with harder PAW data than usual, which can change the gradients at elements other than Bi by about a tenth.", "Spin–orbit coupling is left out, which can move the gradients at and beside Bi. In our tests it moved some heavy elements' by next to nothing, and Bi's in Bi₂Se₃ by over half.", "The gradients are those of the magnetic state, whose order, uneven filling of the orbitals or slight distortion can give a site a gradient or an asymmetry that the structure's symmetry forbids. Where it makes a site's atoms differ, the largest is given. An NQR line leaves out the hyperfine field of that order, which would split it.", "The remaining notes are on the crystal's structure and ground state.", "A real form can lie above another if it is made at high pressure or temperature. DFT can also misrank two forms, as r²SCAN puts rutile above anatase, and hcp Co above bcc.", "In our tests on oxides, the gap in r²SCAN with a U missed measured ones by 0.5 eV on average, and was about as often too wide as too narrow.", "With spin–orbit coupling a gap in r²SCAN+U is usually too narrow, so it needn't be nearer the real one than the gap without.", "r²SCAN+U can choose the wrong magnetic order, or give one to a crystal that really has none."], "structure": {"cell": {"a": 5.663, "b": 7.81, "c": 5.437}, "sites": [["Bi", "4c", 0.0484, 0.25, 0.4916], ["Fe", "4a", 0, 0, 0], ["O", "4c", 0.4719, 0.25, 0.5961], ["O", "8d", 0.1989, 0.5462, 0.6946]], "relaxed_in": "r²SCAN+U (U = 2.5 eV on Fe)", "starting_structure": "a calculated one from the Materials Project"}, "values": {"sites": {"Bi": {"Vzz_1e21_V_per_m2": -14.1, "asymmetry": 0.1, "Vzz_axis": "at 44° to its shortest bond (to O)", "isotope": "209Bi", "quadrupole_coupling_size_MHz": 144, "highest_NQR_line_MHz": 24.0}, "Fe": {"Vzz_1e21_V_per_m2": 0.5, "asymmetry": 0.49}, "O1": {"Vzz_1e21_V_per_m2": -3.11, "asymmetry": 0.04, "isotope": "17O", "quadrupole_coupling_size_MHz": 1.93, "highest_NQR_line_MHz": 0.578}, "O2": {"Vzz_1e21_V_per_m2": 2.24, "asymmetry": 0.35, "isotope": "17O", "quadrupole_coupling_size_MHz": 1.38, "highest_NQR_line_MHz": 0.406}}}, "ground_state": {"method": "r²SCAN+U", "program": "dft", "energy_above_hull_meV_per_atom": 23, "magnetic_order": "antiferromagnetic"}, "notes_on_the_results": {"notes": ["By Löwdin's projections, Bi's p orbital along the axis of Vzz holds 0.55 electrons, and the two across it 0.53 each on average. These counts move charge from anions to cations, so they compare only between sites with like neighbours, and to about 0.03 electron. So small an imbalance says little about the gradient.", "The remaining notes are on the crystal's structure and ground state.", "Another structure of this formula, a measured one (COD 2102909) in space group R3c, lies 19 meV per atom below the crystal."]}, "run_times": {"this_property": ["r²SCAN+U single point with electric field gradients (20 atoms, 180 k-points, spin-polarised, 800 eV cutoff): 41 s on 16 vCPUs (AMD EPYC).", "r²SCAN+U single point (20 atoms, 180 k-points, spin-polarised): 24 s on 16 vCPUs (AMD EPYC).", "Together these used 17 vCPU-minutes."]}}